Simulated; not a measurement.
{"formula": "NbFeSb", "space_group": "F-43m", "property": "relaxed structure and ground state", "method": {"name": "rev-vdW-DF2", "program": "VASP 6.6.1", "in_general": "The crystal is relaxed with density functional theory in VASP, a plane-wave PAW code, using rev-vdW-DF2, a nonlocal van der Waals functional, with spin. DFT starts from a learned potential's guess (PET-MAD or PET-OMat) where that lies near the starting structure, and from the starting structure too where the guess goes far. A few collinear magnetic orders are tried wherever a moment survives, and the relaxation keeps the starting symmetry unless such an order lowers it. All this is at 0 K, for perfectly ordered crystals, without zero-point energy, spin–orbit coupling or a Hubbard U. VASP gives the energies, forces and stresses, and our own optimiser moves the atoms and the cell, with the stress corrected for the finite cutoff."}, "values": {"volume_Å3_per_atom": 17.38, "density_g_per_cm3": 8.62, "formation_energy_eV_per_atom": -0.348, "band_gap_eV": 0.55, "least_direct_gap_eV": 1.21, "magnetic_order": "none"}, "structure": {"cell": {"a": 5.93}, "sites": [["Nb", "4a", 0, 0, 0], ["Fe", "4c", 0.25, 0.25, 0.25], ["Sb", "4b", 0.5, 0.5, 0.5]], "relaxed_in": "rev-vdW-DF2", "starting_structure": "a calculated one from the Materials Project", "before_relaxation": {"space_group": "F-43m", "cell": {"a": 5.941}, "sites": [["Nb", "4a", 0, 0, 0], ["Fe", "4c", 0.25, 0.25, 0.25], ["Sb", "4b", 0.5, 0.5, 0.5]]}}, "notes_on_the_results": {"notes": ["Relaxed NbFeSb: space group F-43m, 3 atoms in the primitive cell, 17.38 Å³ per atom, 8.62 g/cm³", "Neighbours: Nb has 4 Fe at 2.57 Å and 6 Sb at 2.97 Å. Fe has 4 Nb at 2.57 Å and 4 Sb at 2.57 Å. Sb has 4 Fe at 2.57 Å and 6 Nb at 2.97 Å.", "Formation energy: −0.348 eV per atom, from bcc Nb (space group Im-3m), ferromagnetic bcc Fe (space group Im-3m) and rhombohedral Sb (space group R-3m).", "Magnetism: no moments survive from a start with parallel spins.", "Band gap (rev-vdW-DF2): 0.55 eV, indirect, from L to X. The least direct gap is 1.21 eV, at X."]}, "run_times": {"this_calculation": ["VASP, rev-vdW-DF2 single point, 3 runs (3 atoms): from 24 s (5×5×5 k-mesh, spin-polarised, light settings) to 34 s (8×8×8 k-mesh) on 16 vCPUs, summing to 83 s.", "The learned potential PET-OMat, finite-difference Hessian to precondition DFT's relaxation (3 atoms): 8 s on 4 vCPUs (AMD EPYC).", "VASP, rev-vdW-DF2 relaxation (3 atoms, 6×6×6 k-mesh, 3 steps): 56 s on 16 vCPUs (AMD EPYC).", "VASP, rev-vdW-DF2 single point with band energies (3 atoms, 7×7×7 k-mesh, bands at 118 k-points): 55 s on 16 vCPUs (Intel Xeon).", "Together these used 52 vCPU-minutes."]}}